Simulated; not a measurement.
{"formula": "C7H7CeN2O8", "space_group": "P-1", "property": "effective masses", "method": {"name": "r²SCAN+rVV10 without spin–orbit coupling or phonons, as the bare bands' conductivity masses, averaged over each edge's carriers at 300 K", "program": "The DFT code and BoltzTraP2 26.3.1"}, "notes": ["A carrier's mass is the harmonic mean over directions.", "The distance to the next band is the least at one k-point, among the states within 0.1 eV of the edge.", "A density-of-states mass is that of one band with both spins which would hold as many carriers.", "The moments are held in their order, which a real crystal may have lost at 300 K. Another order, even of nearly the same energy, can halve or double a heavy mass.", "Values are capped at 50 mₑ. A heavier mass is only rough, and the interpolation's noise can make it far too light.", "Coordinates of k are in the reciprocal axes of the conventional cell.", "The remaining notes are on the crystal's structure and ground state.", "r²SCAN leaves the 4f electron of trivalent Ce at the Fermi level, which can make an insulator a metal. A partly filled 4f shell has several states in r²SCAN, and a calculation can end in one that is up to 0.1 eV per atom above the lowest.", "Beside the open 4f shell of trivalent Ce, Eu or Yb, the gap in r²SCAN+rVV10 usually opens at the 4f levels, and was 4 to 8 times too narrow in our tests on five oxides.", "r²SCAN+rVV10 can choose the wrong magnetic order, or give one to a crystal that really has none."], "caution": "Some of these results are doubtful; see the notes after them.", "structure": {"cell": {"a": 7.821, "b": 8.589, "c": 8.662, "alpha": 115.48, "beta": 100.12, "gamma": 97.42}, "sites": [["Ce", "2i", 0.1641, 0.4202, 0.1755], ["C", "2i", 0.0719, 0.9953, 0.0715], ["C", "2i", 0.1096, 0.345, 0.7503], ["C", "2i", 0.2272, 0.221, 0.7462], ["C", "2i", 0.243, 0.0892, 0.5887], ["C", "2i", 0.4185, 0.1305, 0.9023], ["C", "2i", 0.4337, -0.0024, 0.7445], ["C", "2i", 0.4404, 0.5251, 0.5652], ["O", "2i", 0.0089, 0.3251, 0.6116], ["O", "2i", 0.0554, 0.8504, 0.0775], ["O", "2i", 0.0791, 0.7054, 0.7162], ["O", "2i", 0.1135, 0.467, 0.9026], ["O", "2i", 0.1927, 0.1318, 0.1708], ["O", "2i", 0.2832, 0.5268, 0.5019], ["O", "2i", 0.2978, 0.7279, 0.2512], ["O", "2i", 0.4922, 0.4392, 0.2784], ["N", "2i", 0.3121, 0.2395, 0.9037], ["N", "2i", 0.3441, 0.9756, 0.5881], ["H", "2i", 0.0236, 0.7184, 0.6135], ["H", "2i", 0.1608, 0.6315, 0.667], ["H", "2i", 0.1722, 0.0745, 0.4617], ["H", "2i", 0.226, 0.7768, 0.1864], ["H", "2i", 0.3233, 0.8156, 0.3794], ["H", "2i", 0.4931, 0.1509, 0.0299], ["H", "2i", 0.4782, 0.0902, 0.2554]], "relaxed_in": "r²SCAN+rVV10", "starting_structure": "a measured one from the Crystallography Open Database"}, "values": {"electron_mass_mₑ": 7.2, "electron_masses_by_direction_mₑ": {"at 4° from a": 3.0, "at 8° from the normal to the ab plane": 16, "at 12° from b": 43}, "electron_mass_within_layers_mₑ": 9.8, "electron_density_of_states_mass_mₑ": 7.2, "effective_density_of_conduction_states_at_300_K_per_cm3": 4.8e+20, "conduction_bottom_at": "zone-boundary point k = (0, 0.5, −0.5)", "distance_to_the_next_conduction_band_of_its_spin_eV": 0.09, "distance_to_the_conduction_bottom_of_the_other_spin_eV": 0.01, "hole_mass_mₑ": "over 50", "hole_masses_by_direction_mₑ": {"at 15° from c": "over 50", "at 10° from [111]": "over 50", "at 5° from [1−10]": "over 50"}, "hole_mass_within_layers_mₑ": "over 50", "hole_density_of_states_mass_mₑ": 16, "effective_density_of_valence_states_at_300_K_per_cm3": 1.6e+21, "valence_top_at": "zone-boundary point k = (0.5, 0, −0.5)", "distance_to_the_next_valence_band_of_its_spin_eV": 0.02, "distance_to_the_valence_top_of_the_other_spin_eV": 2.86}, "ground_state": {"method": "r²SCAN+rVV10", "program": "dft", "energy_above_hull_meV_per_atom": 148, "magnetic_order": "ferromagnetic", "kind_of_order_is_decided_in_this_method": false}, "notes_on_the_results": {"notes": ["The valence band comes within 0.02 eV of its top at the zone-boundary point k = (0, 0.5, −0.5) too.", "Holes, whose edge lies at the zone-boundary point k = (0.5, 0, −0.5): 150 mₑ at 15° from c, 330 at 10° from [111] and 540 at 5° from [1−10], with a harmonic mean of 260. Within the layers the mass runs from 290 mₑ at 8° from [101] to 370 at 14° from the normal to the ac plane, with a harmonic mean of 320. Their band comes within 0.02 eV of that edge at the zone-boundary point k = (0, 0.5, −0.5), where the gap counts as direct. Their density-of-states mass, that of one band with both spins which would hold as many carriers as all their valleys do, is 15.8 mₑ. At the edge's own wavevector, the next band of its spin lies 0.06 eV lower. Among the states within 0.1 eV of the edge, that vertical distance falls to about 0.02 eV. The other spin's edge lies about 2.86 eV lower.", "HSE06 puts the valence top at Γ, so the holes' masses may differ from these.", "The gap of these bands, 0.35 eV, is well under HSE06's, 2.23, so their edges may be other states than the real ones, or have other shapes.", "The conduction band may be cerium's 4f, which r²SCAN misplaces.", "The remaining notes are on the crystal's structure and ground state.", "Its volume ends 5% smaller than in the measured structure from which it began. The calculation leaves out thermal and zero-point expansion.", "The magnetic order is undecided, since the lowest states are too close to rank with confidence.", "The magnetic order is in doubt, since the runs that ranked the orders may have filled the orbitals differently."], "on_the_method": {"known_error": "We have no test on magnets or on bands as narrow as its electrons' and holes', whose masses depend strongly on the functional, and whose real carriers often hop as small polarons."}}, "run_times": {"this_property": ["r²SCAN+rVV10 single point with band energies, with its SCF unconverged, 10 runs (50 atoms, 96 k-points, spin-polarised): from 8.8 min (bands at 304 k-points) to 18 min (bands at 320 k-points) on 16 vCPUs (AMD EPYC), summing to 2.2 h.", "r²SCAN+rVV10 single point with band energies, 5 runs (50 atoms, 96 k-points, spin-polarised): from 5.6 min (bands at 62 k-points) to 7.3 min (bands at 320 k-points) on 32 vCPUs (AMD EPYC), summing to 32 min.", "BoltzTraP2, band interpolation and Boltzmann transport (50 atoms, 6 bands, 326 irreducible k-points): 4 s on 4 vCPUs (AMD EPYC).", "Together these used 52 vCPU-hours."]}}